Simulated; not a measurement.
{"formula": "Na4AgTeO6", "space_group": "C2/c", "property": "refractive index and optical absorption", "method": {"name": "r²SCAN by independent particles, moved to HSE06's gap, without excitons, local fields, phonons or spin–orbit coupling", "program": "dft", "known_error": "We have no test on magnets, and in our tests on 54 other crystals with direct gaps over 1.2 eV, it missed the refractive index measured below the gap by 3% on average."}, "notes": ["In a magnet one shift for all transitions is crude, and those within an ion's own shell, which colour many such crystals, are missing. If p, d or f levels of Te form a band edge, spin–orbit coupling mixes them, which can brighten a weak or forbidden transition, though not one that parity forbids, and can shrink the spread between polarisations.", "The onsets share the error of HSE06's gap. We have no test on such magnets, and in our tests on 44 magnetic insulators of 3d metals HSE06 missed the measured gap by 0.7 eV on average.", "Coordinates of k are in the reciprocal axes of the conventional cell.", "The remaining notes are on the crystal's structure and ground state.", "r²SCAN can choose the wrong magnetic order, or give one to a crystal that really has none."], "caution": "The crystal's structure or ground state is in some doubt; see the notes after the results.", "values": {"refractive_index_at_long_wavelengths": 1.92, "electronic_permittivity": 3.7, "refractive_index_at_589_nm": 2.04, "refractive_index_at_589_nm_by_polarisation": {"at 17° from a": 1.87, "along b": 1.98, "at 30° from c": 2.25}, "birefringence_at_long_wavelengths": 0.246, "birefringence_at_589_nm": 0.378, "abbe_number": null, "onset_of_direct_absorption_at_1_per_μm_eV": 2.8, "onset_above_band_gap_eV": 0.84, "onset_of_direct_absorption_at_10_per_μm_eV": 3.18, "direct_absorption_at_589_nm_per_μm": 0, "efficiency_of_an_ideal_solar_cell_0.5_μm_thick_by_direct_absorption_percent": 4.4}, "structure": {"cell": {"a": 5.664, "b": 10.002, "c": 10.751, "beta": 102.92}, "sites": [["Na", "4e", 0, 0.2331, 0.25], ["Na", "4e", 0, 0.5731, 0.25], ["Na", "8f", 0.2458, 0.4157, 0.4987], ["Ag", "4c", 0.25, 0.25, 0], ["Te", "4e", 0, 0.9075, 0.25], ["O", "8f", 0.0912, 0.2344, 0.6392], ["O", "8f", 0.1062, 0.0398, 0.1489], ["O", "8f", 0.1744, 0.3975, 0.1351]], "relaxed_in": "r²SCAN", "starting_structure": "a guess, made by putting other elements into another crystal's structure, and relaxing or resizing it with learned potentials"}, "ground_state": {"method": "r²SCAN", "program": "dft", "energy_above_hull_meV_per_atom": 0, "magnetic_order": "ferromagnetic", "kind_of_order_is_decided_in_this_method": false}, "notes_on_the_results": {"notes": ["Every transition is moved up by 1.19 eV, which makes the least direct gap 2.75 eV, as in HSE06. The band gap in HSE06 is 1.96 eV, and without a phonon or the flip of a spin nothing is absorbed between the two.", "The transition across r²SCAN's least direct gap, at a point near k = (0.32, 0.98, −0.31), is forbidden or nearly so: its Kane energy 2|p|²/m is under 0.01 eV. No transition at that point up to 3.0 eV higher has a mean Kane energy of 1 eV.", "Some polarisation reaches 1 per μm at 2.77 eV, and at 3.17 eV all of them do, a spread of 0.40 eV. The first polarisation lies at 27° from c and the last at 9° from a, 85° apart. In between, the strongest absorption falls back to 1.5 per μm, at 3.10 eV.", "Up to 10 eV, the mean ε₂, smoothed by 0.1 eV, has peaks of 4.7 at 3.3 eV and 2.0 at 6.5 eV.", "The mean index rises by 0.1391 from 656 to 486 nm, for an Abbe number of 7.5, which doesn't count, since the crystal absorbs at or near those wavelengths.", "Sunlight (AM1.5G) offers 15.5 mA/cm² above the band gap of 1.96 eV, of which a film 500 nm thick on a mirror, with no reflection at its front, absorbs 3.0 by direct transitions. With only the radiative loss of a perfect absorber with that gap, a film's efficiency would be 4.4%.", "The remaining notes are on the crystal's structure and ground state.", "The magnetic order is undecided, since the lowest states are too close to rank with confidence.", "The gap depends on the order: in r²SCAN and on the same k-points, another state, with opposed spins and no net moment, has a gap that is 0.05 eV wider.", "Without a U, the gap in r²SCAN of a compound with moments on an open d shell can be several times too narrow."]}, "run_times": {"this_property": ["HSE06 single point with band energies (24 atoms, 24 k-points, bands at 5 k-points, spin-polarised): 88 s on 16 vCPUs (Intel Xeon).", "r²SCAN single point with independent-particle optics (24 atoms, 144 k-points, 175 bands, k·p interpolation between the k-points, spin-polarised): 82 s on 16 vCPUs (Intel Xeon).", "r²SCAN single point with independent-particle optics (24 atoms, 144 k-points, 1 k-point for the optics, 34 empty bands, spin-polarised): 58 s on 16 vCPUs (Intel Xeon).", "Together these used 61 vCPU-minutes."]}}